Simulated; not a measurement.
{"formula": "MgPdPt", "space_group": "Pm", "property": "orbital make-up of the electronic states", "method": {"name": "r²SCAN, with Löwdin's projections of the states", "program": "our DFT code", "known_error": "In our tests on 61 crystals, our DFT code and VASP agreed within 0.05 eV on a centre and 1 point on a share nine times in ten, but another choice of orbitals often changes a share by 10 to 60% of itself, and typically moves a centre by 0.1 eV, or by 0.3 for an early metal's d and 0.7 for a metal's p."}, "notes": ["Our DFT code projects the states on free atoms' orbitals, made orthogonal by Löwdin's method, and our own script averages over energy, so counts and shares are approximate.", "A shell's centre is the mean energy of the middle 80% of its filled states, over all its element's atoms, and its marks are the means around their 10% and 90% points. Its count includes its share of the bonds, so a formally empty shell has one too.", "Energies are from the Fermi level, and states are counted down to −12 eV. A shell may have gaps between its marks, so its centre is a mean and needn't be a level. Weight in a distant band can pull a mark far out, and the centre too.", "Densities of states are of both spins, and are converged to about 5%, except beside narrow peaks and in dips. Those at the Fermi level are averaged over about 0.1 eV, so beside a steep edge they take in its tail.", "The rest of the states lies in shells that aren't named, such as most elements' outer s, or in no orbital, as between the atoms. Most metals' empty p shells aren't projected on, so their neighbours' counts and shares take in part of that weight.", "These states are calculated without spin–orbit coupling, which would split Pt 5d."], "values": {"filled_shells": {"Pd 4d": {"electrons_per_atom": 9.5, "centre_eV": -2.88, "lower_mark_eV": -4.8, "upper_mark_eV": -1.2}, "Pt 5d": {"electrons_per_atom": 9.2, "centre_eV": -3.09, "lower_mark_eV": -5.1, "upper_mark_eV": -1.0}}, "states_at_the_fermi_level_per_eV_per_atom": 0.39, "mean_states_per_eV_per_atom_in_ranges_from_the_fermi_level": {"−1.5 to 0 eV": 0.79, "−0.3 to 0 eV": 0.42, "0 to 0.3 eV": 0.36, "0 to 1.5 eV": 0.31}, "shares_at_the_fermi_level_percent": {"Pt 5d": 43, "Pd 4d": 24, "the rest": 33}, "states_at_the_fermi_level_per_eV_per_atom_of_its_element": {"Pd 4d": 0.28, "Pt 5d": 0.51}}, "structure": {"cell": {"a": 4.661, "b": 2.904, "c": 6.847, "beta": 98.4}, "sites": [["Mg", "1a", 0, 0, 0], ["Mg", "1a", 0.4409, 0, 0.6534], ["Pd", "1b", 0.2186, 0.5, 0.3281], ["Pd", "1b", 0.9454, 0.5, 0.6661], ["Pt", "1a", 0.7192, 0, 0.3264], ["Pt", "1b", 0.4942, 0.5, 0.9861]], "relaxed_in": "r²SCAN", "starting_structure": "a calculated one from the Open Quantum Materials Database"}, "ground_state": {"method": "r²SCAN", "program": "our DFT code", "energy_above_hull_meV_per_atom": 36, "magnetic_order": "none"}, "notes_on_the_results": {"notes": ["Within 1.5 eV of the Fermi level the density of states, per eV and atom and averaged over about 0.1 eV, is highest (1.32) at the lower end of that range. Within 1.5 eV of the Fermi level it is lowest (0.27) at +0.75 eV."]}, "run_times": {"this_property": ["Our DFT code, r²SCAN single point with density of states (6 atoms, 576 k-points, 3,220-point k-mesh for the density of states): 37 s on 16 vCPUs (AMD EPYC)."]}}